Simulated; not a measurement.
{"formula": "Mn4SnO8", "space_group": "C2/m", "property": "magnetic ordering temperature, exchange couplings and magnons", "method": {"name": "r²SCAN linear response, with a classical Monte Carlo", "program": "The DFT code and UppASD 6.0.2"}, "notes": ["These values belong to the calculated collinear order, which may well not be the real one, and another order would have others.", "The spins are turned slightly, with all the electrons free to relax, and the energy is mapped on E = −Σ J e·e over pairs of unit vectors, so a positive J favours parallel spins.", "The response leaves out the U with which the crystal was relaxed.", "The model leaves out anisotropy, which can hold a collinear order against a small gain.", "The Curie–Weiss temperature is much rougher than an ordering temperature, and can have the wrong sign where couplings compete.", "A coupling's neighbours are the number of such pairs that an atom of its first site has, on average.", "With the same couplings, quantum spins S would have mean-field and Curie–Weiss temperatures (S + 1)/S times as large as these classical ones.", "An element's sites are numbered as they come in the structure.", "The values leave out spin–orbit coupling.", "The remaining notes are on the crystal's structure and ground state.", "In our tests on oxides, the gap in r²SCAN with a U missed measured ones by 0.5 eV on average, and was about as often too wide as too narrow.", "r²SCAN+U can choose the wrong magnetic order, or give one to a crystal that really has none."], "caution": "Some of these results are doubtful; see the notes after them.", "values": {"neel_temperature_K": null, "mean_field_temperature_K": null, "curie_weiss_temperature_K": -296, "model_keeps_the_order": false, "magnon_bandwidth_meV": null, "mean_spins_with_what_they_induce_μB": {"Mn1": 3.91, "Mn2": 3.93}, "chief_couplings": [{"pair": "Mn1–Mn1", "distance_Å": 2.71, "neighbours": 1, "spins": "opposed", "J_meV": -50.0}, {"pair": "Mn1–Mn1", "distance_Å": 2.92, "neighbours": 1, "spins": "opposed", "J_meV": -11.8}, {"pair": "Mn2–Mn2", "distance_Å": 2.96, "neighbours": 2, "spins": "opposed", "J_meV": -12.9}, {"pair": "Mn1–Mn2", "distance_Å": 3.61, "neighbours": 2, "spins": "half opposed", "J_meV": -13.6}, {"pair": "Mn1–Mn2", "distance_Å": 3.99, "neighbours": 2, "spins": "half opposed", "J_meV": -2.3}, {"pair": "Mn1–Mn2", "distance_Å": 4.01, "neighbours": 2, "spins": "half opposed", "J_meV": -0.5}]}, "structure": {"cell": {"a": 10.165, "b": 5.627, "c": 5.558, "beta": 91.45}, "sites": [["Mn", "4g", 0, 0.2591, 0], ["Mn", "4i", 0.283, 0, 0.443], ["Sn", "2c", 0, 0, 0.5], ["O", "4i", -0.0836, 0, 0.1664], ["O", "4i", 0.5901, 0, 0.84], ["O", "8j", 0.1425, 0.233, 0.3773]], "relaxed_in": "r²SCAN+U (U = 1.7 eV on Mn)", "starting_structure": "a calculated one from the Alexandria database"}, "ground_state": {"method": "r²SCAN+U", "program": "dft", "energy_above_hull_meV_per_atom": 92, "magnetic_order": "antiferromagnetic"}, "notes_on_the_results": {"notes": ["In this calculation it is an insulator.", "All of one atom's couplings add up to: Mn1 +61.2, Mn2 +29.9 meV. In such a sum each counts as positive where it favours this order. The model fades them out between 7 and 14 Å, and each sum is of the faded ones, though the chief couplings are given whole. Pairs that the crystal's symmetry relates have different couplings in this order, which no Heisenberg model on a rigid lattice would give. One cause may be that the order strains the cell, so that the pairs' lengths differ from those listed by up to 0.02 Å. The couplings are therefore averaged, and then add up to: Mn1 +60.0, Mn2 +28.7 meV. In the model, parallel spins lie 60 meV per spin above this order, with the structure held.", "Cooled in UppASD, the model ends in a spiral or canted state, 2.0 meV per spin below this order. That gain is 8.4% of the cooled state's energy. In that state the Mn1–Mn2 pairs at 3.61 Å that are parallel in this order have a mean cosine of −0.20, and the Mn1–Mn2 pairs at 3.61 Å that are opposed in this order have a mean cosine of −0.20. That is for the averaged couplings. With those that were calculated, a small turn lowers this order's energy.", "In a classical Monte Carlo (UppASD) the cooled state orders at 41 K, against 244 K in mean field. Since that state isn't the collinear order that was calculated, neither of its temperatures is given as a value. Couplings from small turns may not hold so far from the calculated order, so they suggest only that turning some spins would lower it.", "The response is on a k-mesh of 140 points, with a smearing of 0.05 eV.", "For Cr, Mn, Fe and Ni, r²SCAN's couplings are usually too strong (judging by Alaei et al., arXiv:2504.15764). Classical spins order too low, which partly hides that in the temperature.", "The remaining notes are on the crystal's structure and ground state.", "The crystal's relaxation moved far from the starting structure.", "In its magnetic order, a distortion strains the crystal by up to 0.2%, which is averaged out in the structure that is given."]}, "run_times": {"this_property": ["r²SCAN single point (13 atoms, 120 k-points, spin-polarised, light settings): 22 s on 16 vCPUs (AMD EPYC).", "r²SCAN single point with exchange couplings (13 atoms, 140 k-points, spin-polarised): 3.0 min on 16 vCPUs (Intel Xeon).", "UppASD, classical Heisenberg Monte Carlo temperature scan with the model's ground state (4 spins and 583 couplings per cell, supercells of some thousands of spins): 3.4 min on 2 vCPUs (AMD EPYC).", "Together these used 60 vCPU-minutes."]}}